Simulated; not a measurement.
{"formula": "Ti3TaC4", "space_group": "Pm-3m", "property": "phonon-limited electrical resistivity", "method": {"name": "Harmonic phonons and their coupling to the electrons by linear response in r²SCAN, without spin–orbit coupling, and then the Boltzmann equation, whose result our own script scales to the converged plasma energy", "program": "dft", "known_error": "In our tests it gave 0.35 to 1.6 times the measured resistivities of 37 compounds, and typically 0.85 times."}, "notes": ["The mesh of phonons stands for a supercell 13 Å wide. The electrons' smearing of 0.4 eV, with which the phonons were calculated, can hide a weak charge-density wave. For the sums over the Fermi surface, the phonons and their coupling were interpolated onto a much denser mesh.", "The wire is a square one along an edge of the cubic cell, whose walls scatter every electron diffusely. Wires in other directions may differ: in our two tests on cubic metals, they gave up to 7% more in NiAl, and about twice as much in ReO₃.", "Spin–orbit coupling is left out, which may matter with Ta.", "In our tests on 20 superconductors, λ in r²SCAN was typically 1.5 times the value inferred from experiment."], "caution": "Some of these results are doubtful; see the notes after them.", "values": {"resistivity_300K_microohm_cm": 14, "resistivity_rise_300K_percent_per_K": 0.5, "resistivity_77K_microohm_cm": 0.9, "resistivity_of_8nm_wire_along_best_of_three_axes_300K_microohm_cm": 21, "current_weighted_mean_free_path_300K_nm": 9.7, "drude_lifetime_300K_fs": 13, "electronic_thermal_conductivity_by_wiedemann_franz_300K_W_per_m_K": 52, "plasma_energy_eV": 5.3, "root_mean_square_fermi_speed_1e6_m_per_s": 0.72, "states_of_both_spins_at_fermi_level_per_eV_per_atom": 0.21, "electron_phonon_coupling_lambda": 0.38, "transport_electron_phonon_coupling": 0.46, "phonon_energy_below_which_half_of_the_transport_coupling_lies_meV": 40, "phonon_energy_below_which_half_of_the_resistivity_at_77K_lies_meV": 19}, "structure": {"cell": {"a": 4.366}, "sites": [["Ti", "3c", 0, 0.5, 0.5], ["Ta", "1a", 0, 0, 0], ["C", "1b", 0.5, 0.5, 0.5], ["C", "3d", 0.5, 0, 0]], "relaxed_in": "r²SCAN", "starting_structure": "a calculated one, made by putting other elements into a structure from the Materials Project or the Crystallography Open Database and relaxing it with the learned potential PET-OMat"}, "ground_state": {"method": "r²SCAN", "program": "dft", "energy_above_hull_meV_per_atom": 0, "magnetic_order": "none"}, "notes_on_the_results": {"notes": ["In μΩ cm, the resistivity is 1207 times the transport coupling, λ_tr, over the square of the plasma energy in eV, times 0.74 for how fully 300 K excites the phonons, and times 0.95 for the rest: the current favours the states that scatter least, and the bands change within kT of the Fermi level. The rise with temperature and the value at 77 K are by Ziman's formula, which at 77 K lay 10 to 80% above the full Boltzmann equation in our tests.", "The mean free path isn't scaled to the converged plasma energy, and its convergence with the mesh for the Fermi surface wasn't checked. With an eighth of the points on the mesh for the Fermi surface, the resistivity comes out 5% higher, and the wire's differs by 6%. The full mesh's density of states is within 3% of the converged one. The phonons' own mesh wasn't refined. The phonons were calculated directly at none of the wavevectors that would double the primitive cell, so an instability there could be missed."]}, "run_times": {"this_property": ["r²SCAN single point, 2 runs (8 atoms): 8 s (108 k-points) and 10 s (11×11×11 k-mesh) on 4 vCPUs (AMD EPYC).", "r²SCAN relaxation (8 atoms, 500 k-points, 3 steps): 12 s on 4 vCPUs (AMD EPYC).", "r²SCAN DFPT electron–phonon coupling with its ground state, Boltzmann resistivity and Eliashberg equations (8 atoms, 9×9×9 k-mesh, 3×3×3 q-mesh, 20×20×20 fine k- and q-mesh): 25 min on 60 vCPUs (Intel Xeon).", "Together these used 25 vCPU-hours."]}}